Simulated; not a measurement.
{"formula": "Ti2SnTaO8", "space_group": "Cmmm", "property": "altermagnetism and spin splitting", "method": {"name": "r²SCAN+U (U = 1.4 eV on Ti)", "program": "dft", "known_error": "Its classing of a given order agreed with a second analysis for all 137 antiferromagnets in our tests, so it is as sure as the calculated order and structure."}, "notes": ["These values belong to the calculated collinear order, which may well not be the real one, and another order would have others.", "In the calculated order, spins are opposed in half of the Ti–Ti pairs at 3.07 Å and in half at 3.10 Å. The real crystal's pattern can be another.", "The values leave out spin–orbit coupling.", "The remaining notes are on the crystal's structure and ground state.", "r²SCAN+U can choose the wrong magnetic order, or give one to a crystal that really has none.", "A U can give moments to a compound with one d electron that really has none, as it does the metal SrVO₃, and VO₂, whose ions really pair."], "caution": "The crystal's structure or ground state is in some doubt; see the notes after the results.", "values": {"is_altermagnet": false, "largest_spin_moment_within_a_sphere_μB": 0.35}, "structure": {"cell": {"a": 6.606, "b": 6.658, "c": 6.165}, "sites": [["Ti", "4k", 0, 0, 0.2489], ["Sn", "2b", 0.5, 0, 0], ["Ta", "2c", 0.5, 0, 0.5], ["O", "4g", 0.1933, 0, 0], ["O", "4h", 0.2, 0, 0.5], ["O", "8n", 0, 0.3004, 0.2602]], "relaxed_in": "r²SCAN+U (U = 1.4 eV on Ti)", "starting_structure": "a calculated one from the Alexandria database"}, "ground_state": {"method": "r²SCAN+U", "program": "dft", "energy_above_hull_meV_per_atom": 66, "magnetic_order": "antiferromagnetic"}, "notes_on_the_results": {"notes": ["It isn't an altermagnet, since a translation takes one spin's atoms to the other's, which makes the two spins' bands the same at every k-point. None of the orders that were searched is one.", "The remaining notes are on the crystal's structure and ground state.", "In its magnetic order, a distortion shifts atoms by up to 0.07 Å, which is averaged out in the structure that is given."]}}